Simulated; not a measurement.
{"formula": "Ag5In3", "space_group": "Cmmm", "property": "electric field gradients and quadrupole couplings", "method": {"name": "r²SCAN", "program": "dft", "known_error": "In our tests on 74 crystals, 83 quadrupole couplings of various elements lay typically 10% from the measured ones, and within 25% four times in five, though small ones can be far off."}, "notes": ["The gradients are for atoms at rest. Vzz is the tensor's principal value of largest size. A coupling is the size of eQVzz/h, for the isotope's tabulated quadrupole moment Q (Stone, IAEA, INDC(NDS)-0833, 2021). A site's number counts its element's sites in the structure's order.", "Spin–orbit coupling is left out, which can move the gradients at and beside In. In our tests it moved some heavy elements' by next to nothing, and Bi's in Bi₂Se₃ by over half."], "caution": "Some of these results are doubtful; see the notes after them.", "values": {"sites": {"Ag1": {"Vzz_1e21_V_per_m2": null}, "Ag2": {"Vzz_1e21_V_per_m2": 1.61, "asymmetry": 0.98}, "Ag3": {"Vzz_1e21_V_per_m2": -1.1, "asymmetry": 0.99}, "In1": {"Vzz_1e21_V_per_m2": -2.76, "asymmetry": 0.77, "Vzz_axis": "along a", "isotope": "115In", "quadrupole_coupling_size_MHz": 51.5, "highest_NQR_line_MHz": 8.16}, "In2": {"Vzz_1e21_V_per_m2": -0.74, "asymmetry": 0.31, "Vzz_axis": "along c", "isotope": "115In", "quadrupole_coupling_size_MHz": 13.9, "highest_NQR_line_MHz": 2.29}}}, "structure": {"cell": {"a": 8.233, "b": 8.621, "c": 4.338}, "sites": [["Ag", "2a", 0, 0, 0], ["Ag", "4e", 0.25, 0.25, 0], ["Ag", "4h", 0.2576, 0, 0.5], ["In", "2b", 0.5, 0, 0], ["In", "4j", 0, 0.2316, 0.5]], "relaxed_in": "r²SCAN", "starting_structure": "a calculated one from the Alexandria database"}, "ground_state": {"method": "r²SCAN", "program": "dft", "energy_above_hull_meV_per_atom": 41, "magnetic_order": "none"}, "notes_on_the_results": {"notes": ["In 10²¹ V/m², Vzz comes out as −0.41 (asymmetry 0.55) at Ag1. That isn't given as a value, since it changes much with the k-points.", "At In2, a coarser mesh of k-points changes the gradient by 17%.", "By Löwdin's projections, In1's p orbital along the axis of Vzz holds 0.95 electrons, and the two across it 0.75 each on average; In2's p orbital along the axis of Vzz holds 0.84 electrons, and the two across it 0.84 each on average. These counts move charge from anions to cations, so they compare only between sites with like neighbours, and to about 0.03 electron. In our tests an imbalance of under 0.2 electron followed the gradient poorly.", "At Ag2 and Ag3, a coarser mesh of k-points may change the gradient by up to a quarter, or by 0.04 × 10²¹ V/m² where it is small.", "Where the asymmetry is near 1, Vzz's sign and axis say little.", "The remaining notes are on the crystal's structure and ground state.", "Another structure of this formula, one from Alexandria in space group C2/c, lies 17 meV per atom below the crystal."]}, "run_times": {"this_property": ["r²SCAN single point with electric field gradients, 2 runs (8 atoms): 12 s (1,296 k-points) and 26 s (2,548 k-points) on 16 vCPUs (Intel Xeon).", "r²SCAN single point (8 atoms, 600 k-points): 64 s on 4 vCPUs (Intel Xeon).", "Together these used 14 vCPU-minutes."]}}